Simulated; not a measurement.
{"formula": "Gd3Ga5O12", "space_group": "Ia-3d", "property": "phonon spectrum", "method": {"name": "harmonic phonons by finite displacements in r²SCAN", "program": "The DFT code for the forces and phonopy 4.13 for the interpolation, with our own scripts for the force constants and sums", "known_error": "In our tests of r²SCAN on magnetic insulators, mostly with a U, the highest optical frequency at Γ, without any longitudinal shift, was typically 1% from the measured one and at worst 35% (17 crystals), and the entropy, which lacks the spins' part, up to 22% too low (4)."}, "notes": ["The force constants are from frozen waves at 2 distinct wavevectors, on a superlattice that is at least 12 Å across.", "Its magnetic state has less symmetry than its space group, as has any distortion that comes with it, which can split modes, and where it makes two kinds of one named point, the softer is listed.", "The LO–TO splitting is from Born charges and ε∞ found by perturbation theory with PBEsol, on the crystal as relaxed in PBEsol, so the longitudinal modes and the highest frequency are less sure than the rest.", "The sums over the modes are given whether or not the crystal survives to each temperature, and leave out anharmonicity, thermal expansion and the spins' part.", "An instability between the calculated wavevectors could be missed, as could a weak one to a uniform strain.", "The Debye temperature is that of a Debye spectrum with the same mean frequency, and can lie far from the usual one, which rests on the sound waves.", "The dispersion's lines are in the reciprocal axes of the conventional cell, and run from Γ up to the wave that doubles the primitive cell. A point with * is interpolated, which is least sure for the lowest branches, and can make a real mode imaginary. At ζ = 0 the longitudinal modes have their shift for that direction. The moments make some equivalent directions unlike. Each line is only one of those, and its indices don't say which. Only the lowest and the highest modes are listed, and … stands for the rest.", "The remaining notes are on the crystal's structure and ground state.", "The gap in r²SCAN is typically 20 to 30% too narrow, by our tests.", "r²SCAN can choose the wrong magnetic order, or give one to a crystal that really has none."], "caution": "The crystal's structure or ground state is in some doubt; see the notes after the results.", "values": {"has_imaginary_modes": false, "highest_frequency_cm-1": 735, "optical_frequencies_at_gamma_cm-1": [84, 84, 84, 91, 91, 91, 100, 100, 100, 101, 101, 101, 104, 104, 104, 108, 108, 108, 110, 110, 115, 115, 115, 117, 117, 125, 125, 125, 139, 139, 140, 140, 140, 143, 143, 143, 146, 146, 146, 153, 153, 153, 160, 160, 160, 163, 163, 167, 167, 167, 178, 178, 178, 179, 179, 179, 189, 189, 189, 194, 194, 194, 212, 214, 221, 221, 221, 222, 222, 224, 224, 224, 231, 231, 231, 236, 236, 236, 248, 248, 248, 252, 252, 252, 254, 255, 255, 268, 269, 269, 269, 269, 269, 281, 281, 281, 284, 284, 284, 296, 296, 307, 308, 308, 308, 308, 308, 308, 316, 323, 323, 323, 324, 324, 324, 331, 331, 331, 331, 331, 334, 334, 334, 345, 346, 346, 346, 348, 349, 349, 360, 360, 360, 363, 363, 363, 367, 367, 367, 368, 368, 368, 376, 376, 376, 386, 393, 393, 394, 394, 394, 405, 405, 405, 411, 411, 413, 413, 413, 441, 460, 460, 462, 462, 462, 462, 462, 462, 470, 470, 470, 480, 480, 481, 481, 481, 486, 486, 486, 498, 498, 498, 503, 503, 503, 506, 506, 522, 545, 561, 561, 561, 576, 576, 576, 582, 582, 582, 587, 587, 587, 596, 596, 596, 608, 608, 608, 623, 623, 628, 628, 643, 643, 643, 654, 654, 654, 671, 671, 671, 674, 674, 692, 692, 711, 711, 711, 711, 711, 711, 713, 721, 730, 733, 733, 733, 735], "frequencies_at_zone_boundary_cm-1": {"H": [79, 79, 79, 79, 79, 79, 80, 80, 80, 80, 80, 80, 106, 106, 106, 106, 106, 106, 107, 107, 107, 107, 120, 120, 120, 120, 131, 131, 131, 131, 131, 131, 138, 138, 138, 138, 138, 138, 145, 145, 145, 145, 145, 145, 154, 154, 159, 159, 169, 169, 169, 169, 177, 177, 177, 177, 177, 177, 183, 183, 183, 183, 183, 183, 195, 195, 221, 221, 221, 221, 221, 221, 227, 227, 231, 231, 231, 231, 231, 231, 246, 246, 246, 246, 256, 256, 256, 256, 256, 256, 276, 276, 276, 276, 276, 276, 285, 285, 294, 294, 294, 294, 294, 294, 311, 311, 311, 311, 311, 311, 320, 320, 320, 320, 331, 331, 331, 331, 331, 331, 333, 333, 333, 333, 343, 343, 343, 343, 343, 343, 350, 350, 350, 350, 350, 350, 353, 353, 360, 360, 360, 360, 360, 360, 367, 367, 381, 381, 381, 381, 386, 386, 386, 386, 386, 386, 441, 441, 441, 441, 441, 441, 451, 451, 451, 451, 451, 451, 471, 471, 471, 471, 481, 481, 481, 481, 481, 481, 490, 490, 490, 490, 490, 490, 498, 498, 513, 513, 513, 513, 513, 513, 561, 561, 561, 561, 578, 578, 578, 578, 599, 599, 599, 599, 599, 599, 602, 602, 602, 602, 602, 602, 650, 650, 650, 650, 650, 650, 660, 660, 689, 689, 689, 689, 689, 689, 704, 704, 704, 704, 704, 704, 708, 708, 730, 730, 730, 730, 730, 730]}, "dispersion_cm-1": {"(ζ, 0, 0)": {"ζ = 0": [0, 0, 0, 84, 84, 84, 91, 91, 91, 100, 100, 100, 101, 101, 101, 104, 104, 104, 108, 108, 110, 110, 111, 115, 115, 117, 117, 117, 125, 125, 125, "…", 713, 721, 730, 733, 733, 733, 735], "ζ = 1/2*": [45, 45, 80, 81, 84, 84, 86, 86, 86, 89, 93, 96, 96, 100, 100, 102, 105, 105, 106, 108, 113, 113, "…", 725, 729, 731, 731, 733, 734], "ζ = 1": [79, 79, 79, 79, 79, 79, 80, 80, 80, 80, 80, 80, 106, 106, 106, 106, 106, 106, 107, 107, 107, 107, 120, 120, 120, 120, 131, 131, 131, 131, 131, 131, 138, 138, 138, 138, 138, 138, 145, 145, 145, 145, 145, 145, 154, 154, 159, 159, 169, 169, 169, 169, 177, 177, 177, 177, 177, 177, 183, 183, 183, 183, 183, 183, 195, 195, "…", 660, 660, 689, 689, 689, 689, 689, 689, 704, 704, 704, 704, 704, 704, 708, 708, 730, 730, 730, 730, 730, 730]}, "(ζ, ζ, 0)": {"ζ = 0": [0, 0, 0, 84, 84, 84, 91, 91, 91, 100, 100, 100, 101, 101, 101, 104, 104, 104, 108, 108, 110, 110, 111, 115, 115, 117, 117, 117, 125, 125, 125, "…", 713, 721, 730, 733, 733, 733, 735], "ζ = 1/4*": [33, 34, 59, 80, 82, 86, 87, 89, 92, 94, 96, 99, 99, 100, 100, "…", 729, 732, 732, 734, 734], "ζ = 1/2*": [61, 61, 64, 64, 87, 87, 87, 87, 95, 95, 98, 98, 98, 98, 101, 101, 108, 108, 111, 111, 112, 112, 115, 115, 119, 119, 123, 123, 128, 128, "…", 707, 707, 717, 717, 729, 729, 729, 729, 734, 734]}, "(ζ, ζ, ζ)": {"ζ = 0": [0, 0, 0, 84, 84, 84, 91, 91, 91, 100, 100, 100, 101, 101, 101, 104, 104, 104, 108, 108, 110, 110, 111, 115, 115, 117, 117, 117, 125, 125, 125, "…", 713, 721, 730, 733, 733, 733, 735], "ζ = 1/2*": [71, 71, 71, 71, 79, 79, 79, 79, 98, 98, 98, 98, 99, 99, 99, 99, 109, 109, 109, 109, 119, 119, 119, 119, 123, 123, 123, 123, 129, 129, 129, 129, 136, 136, 136, 136, 140, 140, 140, 140, 143, 143, 143, 143, 153, 153, 153, 153, 162, 162, 162, 162, 165, 165, 165, 165, 183, 183, 183, 183, "…", 684, 684, 684, 684, 685, 685, 685, 685, 703, 703, 703, 703, 723, 723, 723, 723, 733, 733, 733, 733], "ζ = 1": [79, 79, 79, 79, 79, 79, 80, 80, 80, 80, 80, 80, 106, 106, 106, 106, 106, 106, 107, 107, 107, 107, 120, 120, 120, 120, 131, 131, 131, 131, 131, 131, 138, 138, 138, 138, 138, 138, 145, 145, 145, 145, 145, 145, 154, 154, 159, 159, 169, 169, 169, 169, 177, 177, 177, 177, 177, 177, 183, 183, 183, 183, 183, 183, 195, 195, "…", 660, 660, 689, 689, 689, 689, 689, 689, 704, 704, 704, 704, 704, 704, 708, 708, 730, 730, 730, 730, 730, 730]}}, "density_of_states": {"bin_width_cm-1": 40, "percent_of_modes": [0, 2, 9, 10, 6, 7, 7, 6, 11, 7, 3, 5, 7, 0, 6, 3, 3, 5, 3]}, "mean_frequency_cm-1": 353, "mean_frequency_by_element_cm-1": {"Gd": 138, "Ga": 246, "O": 452}, "debye_temperature_of_the_mean_frequency_K": 678, "widest_gap_cm-1": 16, "branch_groups": [{"branches": 192, "range_cm-1": [0, 545], "kinetic_energy_percent": {"O": 52, "Ga": 29, "Gd": 19}}, {"branches": 48, "range_cm-1": [561, 735], "kinetic_energy_percent": {"O": 91}}], "zero_point_energy_meV_per_atom": 65.7, "vibrational_free_energy_meV_per_atom": {"50 K": 66, "100 K": 64, "200 K": 55, "298 K": 39, "600 K": -46, "1000 K": -216}, "vibrational_entropy_J_per_K_mol_atoms": {"50 K": 1.1, "100 K": 4.5, "200 K": 12.3, "298 K": 19.2, "600 K": 34.3, "1000 K": 46.4}, "isochoric_heat_capacity_J_per_K_mol_atoms": {"50 K": 2.7, "100 K": 7.7, "200 K": 15.2, "298 K": 19.2, "600 K": 23.2, "1000 K": 24.3}, "isochoric_specific_heat_at_298_K_J_per_g_K": 0.379, "mean_on_site_force_constant_N_per_m": {"Gd": 219, "Ga": 324, "O": 216}, "rms_displacement_along_one_axis_at_298_K_Å": {"Gd": 0.063, "Ga": 0.062, "O": 0.071}, "rms_displacement_along_one_axis_at_0_K_Å": {"Gd": 0.03, "Ga": 0.035, "O": 0.053}}, "measured": ["Measured: Debye temperature 520 K.", "Measured: Debye temperature 512 K (garnet, single crystal, from elastic constants, from measured elastic constants, Brillouin scattering).", "Measured: heat capacity 384 J/(mol K), or 19.2 J/(K·mol of atoms) (garnet, single crystal).", "Measured: heat capacity 374 J/(mol K) (garnet, undoped, approximate).", "Measured: highest zone-centre phonon 740.4 cm⁻¹ (295 K, Raman)."], "structure": {"cell": {"a": 12.376}, "sites": [["Gd", "24c", 0.125, 0, 0.25], ["Ga", "16a", 0, 0, 0], ["Ga", "24d", 0.375, 0, 0.25], ["O", "96h", 0.0286, 0.0539, 0.6493]], "relaxed_in": "r²SCAN", "starting_structure": "a measured one from the Crystallography Open Database"}, "ground_state": {"method": "r²SCAN", "program": "dft", "energy_above_hull_meV_per_atom": 0, "magnetic_order": "antiferromagnetic", "kind_of_order_is_decided_in_this_method": false}, "notes_on_the_results": {"notes": ["The optical frequencies at Γ are without the shift of the longitudinal modes, which takes none above the highest.", "The zone's boundary is listed only where a wave doubles the cell. The softest mode there has 60% of its kinetic energy on Gd, 28% on Ga and 12% on O. Gd moves furthest.", "The forces are those of its calculated antiferromagnetic order at 0 K.", "The remaining notes are on the crystal's structure and ground state.", "The magnetic order is undecided, since the lowest states are too close to rank with confidence.", "The gap depends on the order: in r²SCAN and on the same k-points, another state, with a net moment of 7.0 μB per formula unit, has a gap that is 0.07 eV narrower."]}, "run_times": {"this_property": ["r²SCAN single point, 100 runs (spin-polarised): from 93 s (80 atoms, 16 k-points) to 5.9 min (160 atoms, 2×2×2 k-mesh) on 16 vCPUs (AMD EPYC), summing to 4.4 h.", "PBEsol single point, 2 runs (80 atoms, spin-polarised): 55 s (3×3×3 k-mesh) and 2.0 min (4×4×4 k-mesh) on 16 vCPUs (AMD EPYC).", "PBEsol relaxation (80 atoms, 3×3×3 k-mesh, spin-polarised, 5 steps): 68 s on 16 vCPUs (AMD EPYC).", "PBEsol single point with band energies, 2 runs (80 atoms, 4×4×4 k-mesh, spin-polarised): 2.6 min (bands at 23 k-points) and 2.7 min (bands at 14 k-points) on 16 vCPUs (AMD EPYC).", "PBEsol DFPT permittivity and Born charges with their ground state (80 atoms, 3×3×3 k-mesh, 4×4×4 k-mesh for the field's response in a reduced basis, spin-polarised): 51 min on 32 vCPUs (Intel Xeon).", "phonopy, phonon spectrum and thermal properties from given force constants (80 atoms): 27 s on 4 vCPUs (AMD EPYC).", "phonopy, phonon density of states from given force constants (80 atoms): 8 s on 4 vCPUs (AMD EPYC).", "phonopy, phonon dispersion from given force constants (80 atoms): 4 s on 4 vCPUs (AMD EPYC).", "Together these used 101 vCPU-hours."]}}